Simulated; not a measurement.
{"formula": "Ba9In4", "space_group": "I4/m", "property": "surface energy and work function", "of": {"face": "(0 0 1)", "termination": "Ba9In4, with Ba9In4 at 3.00 Å beneath it as cut"}, "method": {"name": "r²SCAN on a slab", "program": "dft", "known_error": "In our r²SCAN tests on four faces of Fe and Ni, work functions were 0.25 to 1.0 eV too low, and Fe's mean surface energy matched measurement; other magnets' are untested."}, "notes": ["Those differ slightly, which adds to the error of any difference between the runs, and can by itself fail a check.", "The slab was started in the crystal's magnetic order, and no other was tried at the face.", "The surface stress is rough: in our test on one face of a metal, it went from 0.8 to 1.9 N/m with the mesh and the thickness.", "The cut breaks 12.1 Ba–Ba (3.96 to 4.59 Å) and 12.1 Ba–In (3.66 to 4.27 Å) bonds per nm², for the two new faces together.", "The slab is bare and stoichiometric. A learned potential (PET-OMat) chose its cut and starting positions, from which r²SCAN relaxed it, with its middle held. A reconstruction may have been missed, and no other thickness was tried."], "caution": "The crystal's structure or ground state is in some doubt; see the notes after the results.", "values": {"surface_energy_J_per_m2": 0.43, "work_function_eV": 2.53, "tensile_surface_stress_averaged_over_directions_N_per_m": 0.3, "outer_atoms_move_out_from_slab_middle_A": {"Ba": {"least": -0.11, "greatest": 0.44}, "In": -0.2}}, "structure": {"cell": {"a": 14.111, "c": 6}, "sites": [["Ba", "2a", 0, 0, 0], ["Ba", "8h", 0.1158, 0.3704, 0], ["Ba", "8h", 0.3122, 0.6099, 0], ["In", "8h", 0.099, 0.7612, 0]], "relaxed_in": "r²SCAN", "starting_structure": "a calculated one from the Materials Project", "slab": {"atoms": 52, "thickness_A": 12.0, "surface_cell": {"a": 14.11, "b": 14.11, "gamma": 90.0}}}, "ground_state": {"method": "r²SCAN", "program": "dft", "energy_above_hull_meV_per_atom": 14, "magnetic_order": "ferromagnetic", "kind_of_order_is_decided_in_this_method": false}, "notes_on_the_results": {"notes": ["The remaining notes are on the crystal's structure and ground state.", "The magnetic order is undecided, since a rougher run with opposed spins, which are slight within the atomic spheres, ended near or below parallel spins and wasn't followed up. DFT often gives a metal weak moments that the real one lacks, so this one's may not be real."]}, "run_times": {"this_property": ["The learned potential PET-OMat, first guess at the structure, which DFT may not use (13 atoms): 10 s on 4 vCPUs (AMD EPYC).", "The learned potential PET-OMat, screening and relaxations of candidate slabs, 3 runs (at most 96 atoms): from 27 s (1 face) to 3.1 min (13 faces) on 16 vCPUs, summing to 4.3 min.", "r²SCAN relaxation in a fixed cell, 4 runs (spin-polarised, cell with vacuum, 5 steps): from 3.3 min (52 atoms, 9 k-points) to 12 min (52 atoms, 14 k-points) on 16 vCPUs (AMD EPYC), summing to 32 min.", "r²SCAN relaxation in a fixed cell (52 atoms, 14 k-points, spin-polarised, cell with vacuum, 6 steps): 20 min on 32 vCPUs (Intel Xeon).", "r²SCAN single point, with its SCF unconverged (26 atoms, 40 k-points, spin-polarised, cell with vacuum): 35 min on 16 vCPUs (AMD EPYC).", "r²SCAN single point (26 atoms, 40 k-points, spin-polarised, cell with vacuum): 50 min on 32 vCPUs (Intel Xeon).", "r²SCAN single point (13 atoms, 420 k-points, spin-polarised): 20 min on 16 vCPUs (AMD EPYC).", "r²SCAN single point, 9 runs (spin-polarised): from 1.9 min (13 atoms, 400 k-points) to 18 min (26 atoms, 60 k-points, cell with vacuum) on 16 vCPUs (AMD EPYC), summing to 69 min.", "r²SCAN single point (52 atoms, 20 k-points, spin-polarised, cell with vacuum): 8.9 min on 32 vCPUs (AMD EPYC).", "r²SCAN relaxation in a fixed cell, with its SCF unconverged (26 atoms, 28 k-points, spin-polarised, cell with vacuum): 20 min on 16 vCPUs (AMD EPYC).", "r²SCAN relaxation in a fixed cell (26 atoms, 28 k-points, spin-polarised, cell with vacuum, 7 steps): 1.8 h on 32 vCPUs (AMD EPYC).", "Together these used 148 vCPU-hours.", "These runs were for 6 cuts of its faces together."]}}